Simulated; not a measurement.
{"formula": "SrNiRhAl5", "space_group": "Imm2", "property": "electric field gradients and quadrupole couplings", "method": {"name": "r²SCAN", "program": "our DFT code", "known_error": "In our tests on 74 crystals, 83 quadrupole couplings of various elements lay typically 10% from the measured ones, and within 25% four times in five, though small ones can be far off."}, "notes": ["The gradients are for atoms at rest. Vzz is the tensor's principal value of largest size. A coupling is the size of eQVzz/h, for the isotope's tabulated quadrupole moment Q (Stone, IAEA, INDC(NDS)-0833, 2021). A site's number counts its element's sites in the structure's order.", "The gradient at Ni is less sure than the known error says. In our repeats of gradients over 0.3 × 10²¹ V/m² that passed our other checks, our DFT code's and VASP's sizes differed by over a quarter at 17 of 48 sites of Ni and 12 of 44 of Ir, against 4% of all others."], "caution": "Some of these results are doubtful; see the notes after them.", "structure": {"cell": {"a": 4.051, "b": 7.189, "c": 9.919}, "sites": [["Sr", "2a", 0, 0, 0], ["Ni", "2b", 0, 0.5, 0.2368], ["Rh", "2b", 0, 0.5, 0.7717], ["Al", "2b", 0, 0.5, 0.0088], ["Al", "4d", 0, 0.1841, 0.6669], ["Al", "4d", 0, 0.1928, 0.3396]], "relaxed_in": "r²SCAN", "starting_structure": "a calculated one from the Open Quantum Materials Database"}, "values": {"sites": {"Sr": {"Vzz_1e21_V_per_m2": 6.52, "asymmetry": 0.18, "isotope": "87Sr", "quadrupole_coupling_size_MHz": 48.1, "highest_NQR_line_MHz": 7.99}, "Ni": {"Vzz_1e21_V_per_m2": -1.82, "asymmetry": 0.68, "isotope": "61Ni", "quadrupole_coupling_size_MHz": 7.12, "highest_NQR_line_MHz": 3.83}, "Rh": {"Vzz_1e21_V_per_m2": -0.9, "asymmetry": 0.57}, "Al1": {"Vzz_1e21_V_per_m2": -5.48, "asymmetry": 0.04, "Vzz_axis": "along c (along its bonds to Ni and Rh)", "isotope": "27Al", "quadrupole_coupling_size_MHz": 19.4, "highest_NQR_line_MHz": 5.82}, "Al2": {"Vzz_1e21_V_per_m2": 2.23, "asymmetry": 0.7, "Vzz_axis": "at 69° to its shortest bond (to Rh)", "isotope": "27Al", "quadrupole_coupling_size_MHz": 7.91, "highest_NQR_line_MHz": 2.2}, "Al3": {"Vzz_1e21_V_per_m2": 2.45, "asymmetry": 0.32, "Vzz_axis": "along c", "isotope": "27Al", "quadrupole_coupling_size_MHz": 8.7, "highest_NQR_line_MHz": 2.56}}}, "ground_state": {"method": "r²SCAN", "program": "our DFT code", "energy_above_hull_meV_per_atom": 26, "magnetic_order": "none"}, "notes_on_the_results": {"notes": ["By Löwdin's projections, Al1's p orbital along the axis of Vzz holds 0.83 electrons, and the two across it 0.63 each on average; Al2's p orbital along the axis of Vzz holds 0.71 electrons, and the two across it 0.77 each on average; Al3's p orbital along the axis of Vzz holds 0.67 electrons, and the two across it 0.74 each on average. These counts move charge from anions to cations, so they compare only between sites with like neighbours, and to about 0.03 electron. In our tests an imbalance of under 0.2 electron followed the gradient poorly.", "At Sr, Ni and Rh, a coarser mesh of k-points may change the gradient by up to a quarter, or by 0.04 × 10²¹ V/m² where it is small."]}, "run_times": {"this_property": ["Our DFT code, r²SCAN single point with electric field gradients, 2 runs (8 atoms): 16 s (1,536 k-points) and 27 s (2,880 k-points) on 16 vCPUs (AMD EPYC).", "Our DFT code, r²SCAN single point (8 atoms, 640 k-points): 29 s on 4 vCPUs (AMD EPYC).", "Together these used 13 vCPU-minutes."]}}